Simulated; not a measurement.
{"formula": "Sr5Mn5O13", "space_group": "P4/m", "property": "infrared spectrum", "method": {"name": "r²SCAN+U (U = 1.7 eV on Mn), from the harmonic vibrations at Γ and the Born charges, with those charges from Berry phases, and with the electronic permittivity in PBEsol+U (U = 3.9 eV on Mn)", "program": "dft", "known_error": "In our tests of r²SCAN on 200 measured infrared and Raman lines of 41 crystals, half of the frequencies were within 1.6% and nine in ten within 7%, soft ones worst, but no intensity was compared with a measurement; none of those tests was on a magnet."}, "notes": ["By symmetry, the optical modes are 10Ag + 10Bg + 5Eg, seen in Raman spectra alone; 7Au + 12Eu, seen in infrared spectra alone; and 5Bu, seen in neither.", "Only a few kinds of bond are examined in naming a mode's motion, so it may also stretch others.", "The magnetic order has less symmetry than the atoms, and the modes are averaged over its domains, so any splitting that it causes is left out.", "The lines are at their harmonic, transverse frequencies. Stability away from Γ wasn't calculated. Intensities are areas, averaged over directions and for a mole of the formula as it's written. A relative one has the largest as 100, and is null where symmetry forbids the line. Brackets give the direction of the field that is absorbed. Only the main shares of the kinetic energy are given.", "The remaining notes are on the crystal's structure and ground state.", "In our tests on oxides, the gap in r²SCAN with a U missed measured ones by 0.5 eV on average, and was about as often too wide as too narrow.", "r²SCAN+U can choose the wrong magnetic order, or give one to a crystal that really has none."], "caution": "Some of these results are doubtful; see the notes after them.", "values": {"infrared_active_lines": 19, "strongest_line_cm-1": 534, "its_intensity_km_per_mol": 6073, "total_intensity_km_per_mol": 26281, "highest_polar_longitudinal_frequency_cm-1": 718, "lines": [{"frequency_cm-1": 94, "symmetry": "Au (∥ c)", "relative_intensity": 1, "raman_active": false, "kinetic_energy": "Sr 97%"}, {"frequency_cm-1": 101, "symmetry": "Ag", "relative_intensity": null, "raman_active": true, "kinetic_energy": "Sr 76%, Mn 18%"}, {"frequency_cm-1": 101, "symmetry": "Eu (⊥ c)", "relative_intensity": 4, "raman_active": false, "kinetic_energy": "Sr 91%"}, {"frequency_cm-1": 124, "symmetry": "Bg", "relative_intensity": null, "raman_active": true, "kinetic_energy": "Sr 73%, O 18%"}, {"frequency_cm-1": 127, "symmetry": "Eg", "relative_intensity": null, "raman_active": true, "kinetic_energy": "Sr 83%"}, {"frequency_cm-1": 129, "symmetry": "Bu", "relative_intensity": null, "raman_active": false, "kinetic_energy": "Sr 91%"}, {"frequency_cm-1": 143, "symmetry": "Eu (⊥ c)", "relative_intensity": 8, "raman_active": false, "kinetic_energy": "Sr 74%"}, {"frequency_cm-1": 150, "symmetry": "Bg", "relative_intensity": null, "raman_active": true, "kinetic_energy": "Sr 71%, Mn 22%"}, {"frequency_cm-1": 161, "symmetry": "Bg", "relative_intensity": null, "raman_active": true, "kinetic_energy": "O 39%, Mn 38%, Sr 23%"}, {"frequency_cm-1": 165, "symmetry": "Ag", "relative_intensity": null, "raman_active": true, "kinetic_energy": "Sr 80%"}, {"frequency_cm-1": 165, "symmetry": "Eu (⊥ c)", "relative_intensity": 8, "raman_active": false, "kinetic_energy": "Sr 46%, O 30%, Mn 25%"}, {"frequency_cm-1": 175, "symmetry": "Eg", "relative_intensity": null, "raman_active": true, "kinetic_energy": "Mn 58%, O 27%"}, {"frequency_cm-1": 187, "symmetry": "Au (∥ c)", "relative_intensity": 6, "raman_active": false, "kinetic_energy": "Sr 49%, Mn 34%, O 17%"}, {"frequency_cm-1": 192, "symmetry": "Bu", "relative_intensity": null, "raman_active": false, "kinetic_energy": "Mn 68%, O 25%"}, {"frequency_cm-1": 192, "symmetry": "Ag", "relative_intensity": null, "raman_active": true, "kinetic_energy": "Mn 40%, O 33%, Sr 27%"}, {"frequency_cm-1": 199, "symmetry": "Eu (⊥ c)", "relative_intensity": 5, "raman_active": false, "kinetic_energy": "O 58%, Sr 22%, Mn 20%"}, {"frequency_cm-1": 204, "symmetry": "Bg", "relative_intensity": null, "raman_active": true, "kinetic_energy": "O 71%, Sr 24%"}, {"frequency_cm-1": 221, "symmetry": "Au (∥ c)", "relative_intensity": 0, "raman_active": false, "kinetic_energy": "Mn 73%, O 21%"}, {"frequency_cm-1": 225, "symmetry": "Ag", "relative_intensity": null, "raman_active": true, "kinetic_energy": "O 55%, Mn 36%"}, {"frequency_cm-1": 233, "symmetry": "Ag", "relative_intensity": null, "raman_active": true, "kinetic_energy": "O 77%, Mn 20%"}, {"frequency_cm-1": 245, "symmetry": "Eu (⊥ c)", "relative_intensity": 2, "raman_active": false, "kinetic_energy": "O 71%, Mn 18%"}, {"frequency_cm-1": 251, "symmetry": "Bg", "relative_intensity": null, "raman_active": true, "kinetic_energy": "O 49%, Mn 46%"}, {"frequency_cm-1": 273, "symmetry": "Eu (⊥ c)", "relative_intensity": 3, "raman_active": false, "kinetic_energy": "Mn 56%, O 42%"}, {"frequency_cm-1": 289, "symmetry": "Au (∥ c)", "relative_intensity": 67, "raman_active": false, "kinetic_energy": "O 72%, Mn 27%", "motion": "stretches Mn–O"}, {"frequency_cm-1": 296, "symmetry": "Ag", "relative_intensity": null, "raman_active": true, "kinetic_energy": "O 74%, Mn 25%"}, {"frequency_cm-1": 310, "symmetry": "Bg", "relative_intensity": null, "raman_active": true, "kinetic_energy": "O 72%, Mn 25%"}, {"frequency_cm-1": 310, "symmetry": "Eu (⊥ c)", "relative_intensity": 41, "raman_active": false, "kinetic_energy": "O 71%, Mn 27%"}, {"frequency_cm-1": 324, "symmetry": "Bu", "relative_intensity": null, "raman_active": false, "kinetic_energy": "O 89%"}, {"frequency_cm-1": 330, "symmetry": "Eg", "relative_intensity": null, "raman_active": true, "kinetic_energy": "O 97%"}, {"frequency_cm-1": 331, "symmetry": "Eu (⊥ c)", "relative_intensity": 26, "raman_active": false, "kinetic_energy": "O 85%, Mn 15%"}, {"frequency_cm-1": 333, "symmetry": "Bu", "relative_intensity": null, "raman_active": false, "kinetic_energy": "O 92%"}, {"frequency_cm-1": 346, "symmetry": "Au (∥ c)", "relative_intensity": 22, "raman_active": false, "kinetic_energy": "O 77%, Mn 22%"}, {"frequency_cm-1": 348, "symmetry": "Eg", "relative_intensity": null, "raman_active": true, "kinetic_energy": "O 81%, Mn 19%"}, {"frequency_cm-1": 359, "symmetry": "Ag", "relative_intensity": null, "raman_active": true, "kinetic_energy": "O 85%"}, {"frequency_cm-1": 365, "symmetry": "Eu (⊥ c)", "relative_intensity": 34, "raman_active": false, "kinetic_energy": "O 55%, Mn 41%"}, {"frequency_cm-1": 381, "symmetry": "Bg", "relative_intensity": null, "raman_active": true, "kinetic_energy": "O 70%, Mn 30%"}, {"frequency_cm-1": 428, "symmetry": "Ag", "relative_intensity": null, "raman_active": true, "kinetic_energy": "O 74%, Mn 24%"}, {"frequency_cm-1": 440, "symmetry": "Bg", "relative_intensity": null, "raman_active": true, "kinetic_energy": "O 86%"}, {"frequency_cm-1": 455, "symmetry": "Eu (⊥ c)", "relative_intensity": 8, "raman_active": false, "kinetic_energy": "O 65%, Mn 35%"}, {"frequency_cm-1": 485, "symmetry": "Au (∥ c)", "relative_intensity": 2, "raman_active": false, "kinetic_energy": "O 99%", "motion": "stretches Mn–O"}, {"frequency_cm-1": 534, "symmetry": "Eu (⊥ c)", "relative_intensity": 100, "raman_active": false, "kinetic_energy": "O 95%", "motion": "stretches Mn–O"}, {"frequency_cm-1": 545, "symmetry": "Bu", "relative_intensity": null, "raman_active": false, "kinetic_energy": "O 88%", "motion": "stretches Mn–O"}, {"frequency_cm-1": 546, "symmetry": "Eg", "relative_intensity": null, "raman_active": true, "kinetic_energy": "O 88%", "motion": "stretches Mn–O"}, {"frequency_cm-1": 554, "symmetry": "Bg", "relative_intensity": null, "raman_active": true, "kinetic_energy": "O 93%", "motion": "stretches Mn–O"}, {"frequency_cm-1": 556, "symmetry": "Au (∥ c)", "relative_intensity": 84, "raman_active": false, "kinetic_energy": "O 89%", "motion": "stretches Mn–O"}, {"frequency_cm-1": 568, "symmetry": "Ag", "relative_intensity": null, "raman_active": true, "kinetic_energy": "O 90%", "motion": "stretches Mn–O"}, {"frequency_cm-1": 620, "symmetry": "Eu (⊥ c)", "relative_intensity": 11, "raman_active": false, "kinetic_energy": "O 89%", "motion": "stretches Mn–O"}, {"frequency_cm-1": 626, "symmetry": "Bg", "relative_intensity": null, "raman_active": true, "kinetic_energy": "O 95%", "motion": "stretches Mn–O"}, {"frequency_cm-1": 682, "symmetry": "Ag", "relative_intensity": null, "raman_active": true, "kinetic_energy": "O 95%", "motion": "stretches Mn–O"}]}, "structure": {"cell": {"a": 8.622, "c": 3.812}, "sites": [["Sr", "1a", 0, 0, 0], ["Sr", "4j", 0.2177, 0.3846, 0], ["Mn", "1d", 0.5, 0.5, 0.5], ["Mn", "4k", 0.0985, 0.6942, 0.5], ["O", "1c", 0.5, 0.5, 0], ["O", "4j", 0.0877, 0.6677, 0], ["O", "4k", 0.0981, 0.2136, 0.5], ["O", "4k", 0.2901, 0.5728, 0.5]], "relaxed_in": "r²SCAN+U (U = 1.7 eV on Mn)", "starting_structure": "a measured one from the Crystallography Open Database"}, "ground_state": {"method": "r²SCAN+U", "program": "dft", "energy_above_hull_meV_per_atom": 4, "magnetic_order": "antiferromagnetic"}, "notes_on_the_results": {"notes": ["HSE06 gave no electronic permittivity. The response to a field didn't converge with the k-points of our usual mesh, and no finer one was run. So PBEsol stood in for HSE06, with a U of 3.9 eV on Mn. In our tests PBEsol+U's value was 8 to 34% above HSE06's in seven magnets, and 81% in one with a narrow gap, so it doesn't compare well with another crystal's in HSE06.", "The second strongest line, at 556 cm⁻¹, is 84% as strong as the strongest, so a small error could make them change places.", "The Born charges, as means over directions and each element's atoms, are 2.52 for Sr, 3.98 for Mn and −2.50 for O. A line's dipole needn't follow from the mean Born charges, since their principal values run from 2.10 to 3.23 for Sr, from 1.48 to 6.82 for Mn and from −6.17 to −1.47 for O."]}, "run_times": {"this_property": ["r²SCAN+U finite-difference Γ-point phonons with their ground state (46 atoms, 45 k-points, spin-polarised): 3.1 h on 16 vCPUs (AMD EPYC).", "r²SCAN+U single point with Berry-phase polarisation, 47 runs (46 atoms, 5×5×5 k-mesh, spin-polarised): 8.0 to 17 min each on 32 vCPUs (AMD EPYC), summing to 10 h.", "HSE06 single point (46 atoms, 18 k-points, spin-polarised): 24 min on 16 vCPUs (AMD EPYC).", "HSE06 DFPT permittivity and Born charges with their ground state (46 atoms, 18 k-points, spin-polarised): 2.5 h on 32 vCPUs (AMD EPYC).", "PBEsol+U single point, 3 runs (46 atoms, spin-polarised): from 14 s (18 k-points) to 29 s (75 k-points) on 16 vCPUs (AMD EPYC), summing to 59 s.", "PBEsol+U search for the lowest filling of the orbitals (46 atoms, 9 k-points, spin-polarised, light settings): 18 s on 4 vCPUs (AMD EPYC).", "PBEsol+U single point with band energies, 3 runs (46 atoms, 75 k-points, spin-polarised): from 44 s (bands at 11 k-points) to 1.9 min (bands at 108 k-points) on 16 vCPUs (AMD EPYC), summing to 4.3 min.", "PBEsol+U DFPT permittivity and Born charges with their ground state (46 atoms, 45 k-points, 128-point k-mesh for the field's response in a reduced basis, spin-polarised): 18 min on 32 vCPUs (Intel Xeon).", "Together these used 465 vCPU-hours."]}}